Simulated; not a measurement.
{"formula": "SrIrSn2", "space_group": "Cmcm", "property": "relaxed structure and formation energy", "method": {"name": "r²SCAN", "program": "dft", "known_error": "On alloys and other crystals with few anions or none in our tests, it missed measured formation enthalpies by 0.05 eV per atom and volumes by 1.5% on average. Its competing phases and elements may have used any of our builds. Put on one zero, their energies agreed within 0.13 meV per atom in nine of ten, but about one magnetic run in fifty ended in another state."}, "notes": ["A learned potential took the relaxation's first steps, and DFT finished it. No distortion of lower symmetry was looked for, except any that an order of spins or orbitals brings, so the crystal may be unstable against one.", "The values with spin–orbit coupling rest on a further run, with no atom moved. All the others leave it out.", "The hull is built from a list of measured and predicted phases of these elements, in the same method. Most of those were relaxed by a learned potential and then loosely by DFT, which in a few left the potential's cell as it was.", "In our tests the cohesive energies of 22 transition metals missed by 0.4 eV per atom on average, and a compound carries its elements' errors in proportion.", "The states at the Fermi level are averaged over about 0.1 eV.", "The formation energy is relative to fcc Sr (ferromagnetic in r²SCAN, unlike the real metal; the moments lower that metal by about 8 meV per Sr atom), fcc Ir and grey Sn.", "Our list of phases has no other structure of this formula, so none was compared.", "r²SCAN puts grey tin, the reference for Sn, about 0.1 eV per atom too far below white tin, the metal (against the real difference in Mehl et al., arXiv:2010.07168). So a metal's formation energy can be about 0.1 eV too high for each Sn atom, as our fit to measured intermetallics also finds, with a wide scatter. That changes its energy above the hull only where elemental Sn is a competing phase."], "values": {"formation_energy_eV_per_atom": -0.606, "energy_above_hull_meV_per_atom": 0, "cohesive_energy_eV_per_atom": 4.47, "band_gap_eV": 0.0, "states_at_fermi_level_per_eV_per_atom": 0.43, "unenhanced_sommerfeld_coefficient_mJ_per_K2_per_mol_of_atoms": 1.02, "density_g_per_cm3": 8.82, "volume_Å3_per_atom": 24.35, "magnetic_order": "none", "formation_energy_with_spin_orbit_eV_per_atom": -0.598, "band_gap_with_spin_orbit_eV": 0.0, "states_at_fermi_level_with_spin_orbit_per_eV_per_atom": 0.44, "dimensions_of_bonding": 3, "is_polar": false, "nearest_neighbours_Å": {"Ir–Sn": 2.74, "Sr–Ir": 3.2}, "neighbours": {"Sr": "3 Ir (1 at 3.20 and 2 at 3.41 Å), 10 Sn (4 at 3.36, 2 at 3.65 and 4 at 3.67 Å) and 2 Sr at 4.08 Å", "Ir": "6 Sn (2 at 2.74 and 4 at 2.76 Å) and 3 Sr (1 at 3.20 and 2 at 3.41 Å)", "Sn": "3 Ir (1 at 2.74 and 2 at 2.76 Å), 3 Sn (1 at 3.06 and 2 at 3.19 Å) and 5 Sr (2 at 3.36, 1 at 3.65 and 2 at 3.67 Å)"}, "lowest_mixture_of_other_formulas": [{"formula": "SrIr4Sn6", "space_group": "I-42m", "share_of_atoms": 0.516, "formation_energy_eV_per_atom": -0.45, "structure_is_from": "OQMD"}, {"formula": "SrSn", "space_group": "Cmcm", "share_of_atoms": 0.312, "formation_energy_eV_per_atom": -0.795, "structure_is_from": "the Materials Project"}, {"formula": "Sr3Ir4Sn4", "space_group": "I-43m", "share_of_atoms": 0.172, "formation_energy_eV_per_atom": -0.583, "structure_is_from": "the Materials Project"}], "energy_above_that_mixture_meV_per_atom": -26}, "structure": {"cell": {"a": 4.369, "b": 11.645, "c": 7.658}, "sites": [["Sr", "4c", 0, 0.0599, 0.25], ["Ir", "4c", 0, 0.7849, 0.25], ["Sn", "8f", 0, 0.344, 0.0501]], "relaxed_in": "r²SCAN", "before_relaxation": {"source": "a calculated one from the Alexandria database", "space_group": "Cmcm", "cell": {"a": 4.397, "b": 11.613, "c": 7.74}, "sites": [["Sr", "4c", 0, 0.0615, 0.25], ["Ir", "4c", 0, 0.7847, 0.25], ["Sn", "8f", 0, 0.3463, 0.0498]]}}, "notes_on_the_results": {"notes": ["The relaxed crystal is itself among the listed phases, one built by analogy with a form of CaIrSn₂.", "No lower state came from starting with parallel or opposed spins."]}, "run_times": {"relaxation_and_ground_state": ["The learned potential PET-MAD, first guess at the structure, which DFT may not use (8 atoms): 12 s on 4 vCPUs (Intel Xeon).", "r²SCAN single point, 7 runs (8 atoms): from 12 s (162 k-points, light settings) to 25 s (162 k-points, spin-polarised, light settings) on 4 vCPUs (AMD EPYC), summing to 2.2 min.", "r²SCAN single point, 4 runs (16 atoms, 96 k-points, spin-polarised, light settings): 10 to 17 s each on 16 vCPUs (AMD EPYC), summing to 54 s.", "r²SCAN relaxation (8 atoms, 240 k-points, 6 steps): 8 s on 16 vCPUs (AMD EPYC).", "r²SCAN single point with band energies (8 atoms, 240 k-points, bands at 217 k-points): 14 s on 16 vCPUs (AMD EPYC).", "r²SCAN single point with density of states (8 atoms, 108 k-points, 864-point k-mesh for the density of states): 9 s on 16 vCPUs (AMD EPYC).", "r²SCAN+SOC single point with density of states (8 atoms, 108 k-points, 864-point k-mesh for the density of states): 32 s on 16 vCPUs (AMD EPYC).", "Together these used 41 vCPU-minutes."]}}